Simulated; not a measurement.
{"formula": "Nb3Cr3N", "space_group": "Fd-3m", "property": "magnetic moments under pressure", "method": {"name": "r²SCAN, from cells of slightly less and more volume with the shape and atoms relaxed, at 0 K", "program": "dft", "known_error": "In our tests of r²SCAN on three strongly magnetic metals, the net moment's fall with pressure was within 12% of the measured one in two of them, but three times too small in YFe₂, and in 29 crystals whose d ln m/d ln V was 1 or more, another meta-GGA found no magnetic order in half, and typically differed by a factor of two in the rest."}, "notes": ["The remaining notes are on the crystal's structure and ground state.", "r²SCAN can give a metal moments that are too large, or that the real one lacks, and can choose the wrong order.", "r²SCAN puts the magnetic metals Cr, Fe and Co too low in energy beside many of their compounds, so this crystal's energy above the hull may be too high."], "structure": {"origin_choice": 2, "cell": {"a": 11.461}, "sites": [["Nb", "48f", 0.4326, 0.125, 0.125], ["Cr", "16c", 0, 0, 0], ["Cr", "32e", 0.2039, 0.2039, 0.2039], ["N", "16d", 0.5, 0.5, 0.5]], "relaxed_in": "r²SCAN", "starting_structure": "a calculated one from the Materials Project"}, "values": {"log_moment_slope_with_log_volume": 9.81, "hydrostatic_bulk_modulus_GPa": 215}, "ground_state": {"method": "r²SCAN", "program": "dft", "energy_above_hull_meV_per_atom": 107, "magnetic_order": "ferrimagnetic"}, "notes_on_the_results": {"notes": ["With 2% less and more volume (steps of 0.02 in ln V), and the shape and atoms relaxed, in the same magnetic order, the pressure changes by +4.62 and −3.97 GPa, which is a bulk modulus of 215 GPa.", "The integral of the spin density's size, which is 0.52 μB per atom, changes by −17.75% when squeezed and by +21.49% when stretched, so d ln m/d ln V is 9.81. The net moment changes by +0.003 and +0.006 μB per formula unit."]}, "run_times": {"this_property": ["r²SCAN relaxation in a fixed cell, 4 runs (28 atoms, 6×6×6 k-mesh, spin-polarised): from 40 s (2 steps) to 60 s (4 steps) on 16 vCPUs (AMD EPYC), summing to 3.2 min."]}}